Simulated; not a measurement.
{"formula": "CuAg12In3", "space_group": "P4/mmm", "property": "electric field gradients and quadrupole couplings", "method": {"name": "r²SCAN", "program": "dft", "known_error": "In our tests on 74 crystals, 83 quadrupole couplings of various elements lay typically 10% from the measured ones, and within 25% four times in five, though small ones can be far off."}, "notes": ["Spin–orbit coupling is left out, which can move the gradients at and beside In. In our tests it moved some heavy elements' by next to nothing, and Bi's in Bi₂Se₃ by over half."], "caution": "Some of these results are doubtful; see the notes after them.", "values": {"sites": null}, "structure": {"cell": {"a": 4.17, "c": 16.317}, "sites": [["Cu", "1a", 0, 0, 0], ["Ag", "1c", 0.5, 0.5, 0], ["Ag", "1d", 0.5, 0.5, 0.5], ["Ag", "2h", 0.5, 0.5, 0.2426], ["Ag", "4i", 0, 0.5, 0.1141], ["Ag", "4i", 0, 0.5, 0.3711], ["In", "1b", 0, 0, 0.5], ["In", "2g", 0, 0, 0.2417]], "relaxed_in": "r²SCAN", "starting_structure": "a calculated one from the Alexandria database"}, "ground_state": {"method": "r²SCAN", "program": "dft", "energy_above_hull_meV_per_atom": 35, "magnetic_order": "none"}, "notes_on_the_results": {"notes": ["The gradients are for atoms at rest. Vzz is the tensor's principal value of largest size, in 10²¹ V/m², and η its asymmetry. C_Q is the size of eQVzz/h, for ⁶³Cu, which has spin 3/2 and Q = −220 mb (Stone, IAEA, INDC(NDS)-0833, 2021). A site's number counts its element's sites in the structure's order. None is given as a value, since a gradient at Cu didn't settle.", "The gradient at Cu didn't settle, since its Vzz of about +0.56 changes by 0.42 on a coarser mesh of k-points.", "Vzz at other sites: Ag1 −0.28, Ag2 −3.38, Ag3 −3.16, Ag4 −2.14, Ag5 −2.84, In1 −0.87, In2 −0.42. Vzz at Ag1 and In is unsure, since it changes much with the k-points.", "At another element's site that isn't called unsure, a coarser mesh of k-points may change the gradient by up to a quarter, or by 0.04 × 10²¹ V/m² where it is small."]}, "run_times": {"this_property": ["r²SCAN single point with electric field gradients (16 atoms, 676 k-points): 24 s on 16 vCPUs (Intel Xeon).", "r²SCAN single point with electric field gradients (16 atoms, 288 k-points): 43 s on 4 vCPUs (Intel Xeon).", "Together these used 9.3 vCPU-minutes."]}}